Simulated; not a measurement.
{"formula": "CePt2Si2", "space_group": "P4/nmm", "property": "plasma frequency and Fermi velocity", "method": {"name": "r²SCAN", "program": "The DFT code and BoltzTraP2 26.3.1", "known_error": "In our tests on 28 metals, its plasma frequencies missed the measured ones by 13% in the median and were mostly too high, most of all in the magnets Fe and FeSn, at 1.7 and 2.6 times the measured."}, "notes": ["BoltzTraP2 interpolated the bands from 1792 irreducible k-points. The sums over the Fermi surface are at 300 K, without spin–orbit coupling, averaged over magnetic domains. The plasma frequency is Drude's, unscreened. All electrons are taken to have one mean free path λ, which isn't calculated. Correlations that make electrons heavier are left out.", "These are the figures of the magnetic order that is given, and can change much with that order.", "Where Ce's 4f states lie at the Fermi level, their correlation can make the real velocity and plasma frequency far lower.", "The remaining notes are on the crystal's structure and ground state.", "r²SCAN leaves the 4f electron of trivalent Ce at the Fermi level, which can make an insulator a metal. A partly filled 4f shell has several states in r²SCAN, and a calculation can end in one that is up to 0.1 eV per atom above the lowest.", "r²SCAN can give a metal moments that are too large, or that the real one lacks, and can choose the wrong order."], "structure": {"origin_choice": 2, "cell": {"a": 4.271, "c": 9.774}, "sites": [["Ce", "2c", 0.25, 0.25, 0.2561], ["Pt", "2a", 0.75, 0.25, 0], ["Pt", "2c", 0.25, 0.25, 0.6208], ["Si", "2b", 0.75, 0.25, 0.5], ["Si", "2c", 0.25, 0.25, 0.8695]], "relaxed_in": "r²SCAN", "starting_structure": "a calculated one from the Materials Project"}, "values": {"plasma_frequency_eV": 3.48, "rms_fermi_velocity_1e5_m_per_s": 3.74, "resistivity_times_mean_free_path_1e-16_ohm_m2": 17.2, "lowest_plasma_frequency_eV": 2.42, "highest_plasma_frequency_eV": 3.9, "resistivity_times_mean_free_path_along_best_axis_1e-16_ohm_m2": 14.4, "resistivity_times_mean_free_path_along_worst_axis_1e-16_ohm_m2": 28.2}, "ground_state": {"method": "r²SCAN", "program": "dft", "energy_above_hull_meV_per_atom": 0, "magnetic_order": "antiferromagnetic"}, "notes_on_the_results": {"notes": ["The plasma frequency is 3.90 eV in the ab plane and 2.42 along c, with a root mean square of 3.48. On their own k-mesh, these sums have 0.59 states per eV and atom at the Fermi level.", "The resistivity times λ is 14.4 × 10⁻¹⁶ Ω m² in the ab plane and 28.2 along c, with a harmonic mean of 17.2."]}, "run_times": {"this_property": ["r²SCAN single point with band energies, 14 runs (20 atoms, 256 k-points, spin-polarised): from 2.2 min (bands at 50 k-points) to 3.6 min (bands at 359 k-points) on 16 vCPUs (AMD EPYC), summing to 43 min.", "BoltzTraP2, band interpolation and Boltzmann transport, 5 runs (20 atoms): from 5 s (20 bands, 50 irreducible k-points) to 23 s (22 bands, 1,792 irreducible k-points) on 4 vCPUs, summing to 49 s.", "Together these used 12 vCPU-hours."]}}